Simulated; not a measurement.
{"formula": "Ti3RuO8", "space_group": "Immm", "property": "vacancy", "of": {"defect": "Ru vacancy", "charge": 0}, "method": {"name": "r²SCAN supercell, relaxed in a fixed cell", "program": "dft", "known_error": "In 25 pure metals the vacancy's energy was 0.3 eV from the measured one on average and up to 1.1 eV off; no alloy or metallic compound was checked, and of magnetic compounds only two oxides, whose O vacancies were 0.3 and 0.9 eV too high."}, "notes": ["The remaining notes are on the crystal's structure and ground state.", "Without a U, r²SCAN can turn an insulating oxide or halide with moments into a metal.", "r²SCAN can give a metal moments that are too large, or that the real one lacks, and can choose the wrong order."], "caution": "The crystal's structure or ground state is in some doubt; see the notes after the results.", "values": {"formation_energy_with_its_atom_put_in_its_element_eV": null, "element_as": null, "change_of_net_moment_muB": null}, "structure": {"cell": {"a": 5.95, "b": 6.478, "c": 6.536}, "sites": [["Ti", "2a", 0, 0, 0], ["Ti", "4f", 0.2461, 0.5, 0], ["Ru", "2b", 0, 0.5, 0.5], ["O", "4g", 0, 0.3064, 0], ["O", "4h", 0, 0.1983, 0.5], ["O", "8m", 0.2426, 0, 0.1994]], "relaxed_in": "r²SCAN", "starting_structure": "an ordered model of a disordered alloy, made by putting other elements into a structure from the Materials Project or the Crystallography Open Database and relaxing it with the learned potential PET-OMat"}, "ground_state": {"method": "r²SCAN", "program": "dft", "energy_above_hull_meV_per_atom": 46, "magnetic_order": "antiferromagnetic"}, "notes_on_the_results": {"notes": ["Its energy isn't settled. The electrons or holes that it frees crowd the bands of so small a supercell, which can make its energy far too high. It changes the moments of atoms over 5.4 Å away by up to 0.4 μB, so the supercell has left the crystal's magnetic state. In a supercell of 96 atoms that repeats every 11.0 Å, the calculation gave 2.95 eV for the vacancy, against hcp Ru (space group P6_3/mmc). The cell's net moment changed by 1.27 μB. A lone vacancy's energy in this crystal may be very different, so nothing here counts as a value. A learned potential (PET-OMat) gave DFT its first guess.", "The remaining notes are on the crystal's structure and ground state.", "The ground state leaves out spin–orbit coupling, which is strong on Ru, and can change or remove the moments, and with them the order and any gap."]}, "run_times": {"this_property": ["The learned potential PET-OMat, relaxations of a supercell with a vacancy (95 atoms, 1 defect position): 91 s on 16 vCPUs (AMD EPYC).", "r²SCAN relaxation in a fixed cell, 2 runs (16 k-points, spin-polarised): 74 s (95 atoms, 6 steps) and 2.0 min (96 atoms, 7 steps) on 16 vCPUs (AMD EPYC).", "r²SCAN single point, 4 runs (spin-polarised): from 42 s (24 atoms, 768 k-points) to 4.8 min (96 atoms, 192 k-points) on 16 vCPUs (AMD EPYC), summing to 10 min.", "r²SCAN single point (24 atoms, 64 k-points, spin-polarised): 32 s on 4 vCPUs (AMD EPYC).", "Together these used 4.1 vCPU-hours.", "Its runs, timed or not, include those on the perfect crystal, but not any shared ones behind its element's energy."]}}